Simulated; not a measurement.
{"material": "Au₃In on AlGaAs₂(110)", "family": "metallic compounds on III–V and II–VI semiconductors", "design": {"semiconductor": "AlGaAs2", "face": "(110)", "contact": "Au3In"}, "name": "Au₃In on AlGaAs₂(110)", "semiconductor": "AlGaAs2", "semiconductor_face": "(110)", "contact": "Au3In", "contact_structure": "relaxed from COD 1510500", "contact_space_group": "Pmmn", "spin": "none, so any magnetic order is left out", "terminating_element": null, "segregated_element": null, "method": "Periodic cells of alternating semiconductor and contact, each with two interfaces and its own orientation of the contact, which takes the strain. The learned potential PET-MAD chose each cell's endings and arrangement. Our DFT code then relaxed all but the semiconductor's middle in r²SCAN (PAW, 480 eV). A barrier joins r²SCAN's Fermi level to the bulk's HSE06 band edges through the electrostatic potential in that middle, with spin–orbit coupling in the valence edge. It and the interface energy are means of the cell's two interfaces. The interface energy is against the bulk semiconductor and the strained contact, whose strain energy is the learned potential's, at the chemical potentials given, which are in the middle of any range that is left free, and against the pure element for any added atoms. That with no reservoir has each cell at the potentials that favour it least, of those that the two crystals allow with the difference between the two mixed elements held as given. A relaxation has settled once its forces are under 0.12 eV/Å and the next step promises under 0.03 eV, or once they are under 0.35 eV/Å and two steps have gained under 0.03 eV.", "check_against_measurements": {"summary": "This method failed its comparison with measurements on such contacts. Against 47 published barriers of cleanly laid contacts on III–V crystals, nearly all pure metals and two on an antimony-covered face, it was 0.30 eV off (root mean square), and 0.19 eV too low on average. The difference between two contacts on one crystal was 0.22 eV off, which is worse than the 0.17 eV of predicting none, though the difference between two semiconductors under one metal did beat that. These compounds, the ordered alloys and interface energies are unchecked. So these values are this method's, and aren't known to be a real contact's.", "properties": {}}, "notes": ["arsenic's chemical potential is against its layers as r²SCAN relaxed them, which lie much further apart than in grey arsenic", "every interface is clean and at 0 K; the search lets the outer 3 to 4 Å of each crystal mix, which for a reactive metal can take up most or all of the contact, as that may be only 11 Å thick", "the search is short and can miss the lowest arrangement, and the barriers have no image lowering or band bending", "the k-mesh is shifted to leave out the zone's centre, so states at a band's very edge aren't sampled; a negative barrier means that the Fermi level lies in the band, and its size is rough", "VASP supplied the band edges' small steps from the k-mesh to the true extrema, and the spin–orbit shift", "the two mixed elements' chemical potentials differ as the energies of formation of AlAs and GaAs do, or as nearly as the contact allows", "AlGaAs₂ is an ordered crystal, which stands for the alloy with equal parts", "a parent compound's calculated gap is 0.2 to 0.4 eV too narrow, so this crystal's is probably narrower than the real alloy's"], "electron_barrier_eV": 1.12, "hole_barrier_eV": 0.62, "hse06_band_gap_eV": 1.74, "interface_energy_J_per_m2": 0.49, "interface_energy_with_no_reservoir_J_per_m2": 0.57, "values_are": "means over the cells", "cells_without_a_result": 0, "barrier_standard_error_eV": 0.07, "barrier_standard_error_is": "from the 0.14 eV by which such a contact's cells usually scatter", "chemical_potentials_against_the_elements_eV": {"Al": -0.79, "Ga": -0.45, "As": -0.45, "Au": -0.1, "In": -0.29}, "cells": [{"contact_face": "(100)", "contact_strains_percent": [-2.7, -6.0], "area_angstrom2": 113.8, "formula": "Al36As65Au62Ga30In24", "electron_barrier_eV": 1.08, "hole_barrier_eV": 0.65, "interface_energy_J_per_m2": 0.45, "rough_electron_barriers_at_the_semiconductors_upper_and_lower_faces_from_the_field_in_its_middle_eV": [1.14, 1.03], "k_mesh": [6, 2, 1], "largest_force_eV_per_angstrom": 0.049, "relaxation_settled": true, "thickest_mixed_layer_angstrom": 0.1, "contact_atoms": 86, "contact_atoms_over_3.6_angstrom_from_the_semiconductors": 62, "structure_from_the_learned_potential": {"lattice_angstrom": [[0.0, 5.667, 0.0], [-20.073, 0.0, 0.0], [-10.093, 2.62, 41.488]], "species": ["Au", "Au", "In", "Au", "In", "Au", "In", "Au", "Au", "In", "Au", "Au", "Au", "Au", "Au", "Au", "Au", "In", "Au", "Au", "Au", "Au", "Au", "In", "Au", "Al", "In", "In", "Al", "Al", "Al", "Al", "Al", "As", "As", "As", "As", "As", "As", "As", "As", "As", "As", "Ga", "Ga", "Ga", "Ga", "Ga", "Al", "Al", "Al", "Al", "Al", "As", "As", "As", "As", "As", "Ga", "As", "Ga", "As", "Ga", "As", "Ga", "As", "Ga", "As", "Al", "Al", "Al", "Al", "Al", "As", "As", "As", "As", "As", "Ga", "As", "Ga", "As", "Ga", "As", "Ga", "As", "Ga", "As", "Al", "Al", "Al", "Al", "Al", "As", "As", "As", "As", "As", "Ga", "As", "Ga", "As", "Ga", "As", "Ga", "As", "Ga", "As", "Al", "Al", "Al", "Al", "Al", "As", "As", "As", "As", "As", "Ga", "As", "Ga", "As", "Ga", "As", "Ga", "As", "Ga", "As", "As", "As", "As", "As", "As", "Al", "Al", "Al", "Al", "Al", "Ga", "Ga", "Ga", "Ga", "Ga", "As", "As", "As", "As", "As", "As", "As", "As", "As", "Al", "Al", "Al", "As", "Al", "Al", "Au", "Au", "In", "In", "Au", "In", "Au", "Au", "Au", "In", "Au", "In", "Au", "Au", "Au", "Au", "Au", "Au", "Au", "Au", "Au", "Au", "Au", "In", "In", "Au", "In", "In", "In", "In", "In", "Au", "Au", "Au", "Au", "Au", "Au", "Au", "Au", "Au", "Au", "Au", "Au", "In", "In", "In", "In", "Au", "Au", "Au", "Au", "Au", "Au", "Au", "Au", "Au", "Au", "Au", "Au"], "cartesian_positions_angstrom": [[-6.238, 1.229, -17.043], [-1.418, 1.322, -16.992], [-13.864, 2.308, -17.015], [-11.479, 0.817, -16.89], [-18.972, 2.666, -17.068], [-11.209, 3.613, -16.809], [-3.917, 2.785, -16.901], [-16.465, 3.882, -16.9], [-16.351, 1.016, -16.861], [-8.539, 2.742, -16.719], [-18.89, 5.49, -16.631], [-1.348, 4.161, -16.498], [-3.802, 5.528, -16.498], [-8.822, 5.541, -16.569], [-13.866, 5.009, -16.161], [-6.312, 4.28, -15.678], [-15.265, 2.949, -14.544], [-11.5, 4.839, -14.415], [-10.2, 1.795, -14.446], [-17.836, 1.608, -14.402], [-5.692, 1.921, -14.309], [-0.289, 2.712, -14.329], [-2.746, 1.426, -14.246], [-0.205, 5.653, -14.199], [-12.986, 1.493, -14.069], [-4.61, 5.344, -14.065], [-15.547, 5.81, -14.077], [-7.918, 0.342, -13.938], [-18.094, 2.824, -12.237], [-2.023, 2.758, -12.2], [-14.004, 2.79, -12.123], [-10.022, 2.709, -12.136], [-6.037, 2.78, -12.027], [-4.027, 4.197, -11.989], [-16.052, 4.234, -11.973], [-8.046, 4.197, -11.992], [-0.024, 4.261, -11.922], [-11.99, 4.162, -11.899], [-18.059, 1.463, -10.128], [-2.02, 1.447, -10.092], [-14.049, 1.411, -10.075], [-9.987, 1.391, -10.054], [-6.041, 1.366, -10.036], [-4.0, 5.674, -10.014], [-12.018, 5.705, -9.995], [-16.07, 5.691, -9.983], [-0.0, 5.737, -9.962], [-8.032, 5.587, -9.978], [-18.068, 2.825, -8.057], [-2.01, 2.833, -8.046], [-14.05, 2.827, -8.047], [-6.013, 2.809, -8.038], [-10.037, 2.817, -8.04], [-4.014, 4.236, -8.026], [-12.041, 4.236, -8.027], [0.001, 4.245, -8.02], [-16.063, 4.235, -8.018], [-8.024, 4.202, -7.985], [-16.059, 0.0, -6.022], [-18.066, 1.422, -6.022], [-12.044, 0.0, -6.022], [-14.051, 1.422, -6.022], [-8.029, 0.0, -6.022], [-10.037, 1.422, -6.022], [-4.015, 0.0, -6.022], [-6.022, 1.422, -6.022], [0.0, 0.0, -6.022], [-2.007, 1.422, -6.022], [-18.066, 2.833, -4.015], [-14.051, 2.833, -4.015], [-10.037, 2.833, -4.015], [-6.022, 2.833, -4.015], [-2.007, 2.833, -4.015], [-16.059, 4.245, -4.015], [-12.044, 4.245, -4.015], [-8.029, 4.245, -4.015], [-4.015, 4.245, -4.015], [0.0, 4.245, -4.015], [-16.059, 0.0, -2.007], [-18.066, 1.422, -2.007], [-12.044, 0.0, -2.007], [-14.051, 1.422, -2.007], [-8.029, 0.0, -2.007], [-10.037, 1.422, -2.007], [-4.015, 0.0, -2.007], [-6.022, 1.422, -2.007], [0.0, 0.0, -2.007], [-2.007, 1.422, -2.007], [-18.066, 2.833, 0.0], [-14.051, 2.833, 0.0], [-10.037, 2.833, 0.0], [-6.022, 2.833, 0.0], [-2.007, 2.833, 0.0], [-16.059, 4.245, 0.0], [-12.044, 4.245, 0.0], [-8.029, 4.245, 0.0], [-4.015, 4.245, 0.0], [0.0, 4.245, 0.0], [-16.059, 0.0, 2.007], [-18.066, 1.422, 2.007], [-12.044, 0.0, 2.007], [-14.051, 1.422, 2.007], [-8.029, 0.0, 2.007], [-10.037, 1.422, 2.007], [-4.015, 0.0, 2.007], [-6.022, 1.422, 2.007], [0.0, 0.0, 2.007], [-2.007, 1.422, 2.007], [-18.066, 2.833, 4.015], [-14.051, 2.833, 4.015], [-10.037, 2.833, 4.015], [-6.022, 2.833, 4.015], [-2.007, 2.833, 4.015], [-16.059, 4.245, 4.015], [-12.044, 4.245, 4.015], [-8.029, 4.245, 4.015], [-4.015, 4.245, 4.015], [0.0, 4.245, 4.015], [-16.059, 0.0, 6.022], [-18.066, 1.422, 6.022], [-12.044, 0.0, 6.022], [-14.051, 1.422, 6.022], [-8.029, 0.0, 6.022], [-10.037, 1.422, 6.022], [-4.015, 0.0, 6.022], [-6.022, 1.422, 6.022], [0.0, 0.0, 6.022], [-2.007, 1.422, 6.022], [-4.01, 4.226, 7.995], [-20.075, 4.24, 8.015], [-16.053, 4.234, 8.022], [-8.06, 4.247, 8.035], [-12.044, 4.239, 8.043], [-1.994, 2.833, 8.025], [-6.047, 2.856, 8.012], [-18.067, 2.832, 8.04], [-14.043, 2.822, 8.049], [-10.054, 2.805, 8.065], [-4.009, 5.717, 9.923], [-16.056, 5.691, 10.0], [-0.011, 5.632, 10.035], [-8.035, 5.675, 10.037], [-12.064, 5.609, 10.088], [-6.024, 1.432, 10.005], [-18.092, 1.39, 10.041], [-1.994, 1.444, 10.054], [-14.041, 1.424, 10.085], [-10.064, 1.405, 10.117], [-16.084, 4.234, 11.962], [-4.033, 4.394, 11.971], [-7.991, 4.158, 11.99], [-20.05, 4.269, 12.075], [-2.028, 2.869, 12.073], [-18.064, 2.769, 12.057], [-5.892, 2.764, 12.07], [-12.085, 4.17, 12.131], [-14.134, 2.757, 12.17], [-10.031, 2.78, 12.179], [-4.793, 0.744, 13.443], [-20.007, 0.294, 13.979], [-12.166, 0.338, 14.081], [-17.219, 5.091, 14.219], [-14.678, 1.456, 14.18], [-7.39, 5.477, 14.196], [-9.69, 1.56, 14.284], [-2.33, 2.019, 14.372], [-17.683, 2.109, 14.42], [-2.536, 4.839, 14.531], [-6.538, 2.498, 14.526], [-0.11, 2.349, 16.05], [-5.192, 4.738, 15.947], [-15.438, 5.399, 16.399], [-10.476, 5.312, 16.33], [-12.987, 3.98, 16.459], [-7.954, 3.896, 16.516], [-17.926, 3.945, 16.717], [-12.972, 1.124, 16.726], [-8.009, 1.061, 16.733], [-0.364, 5.218, 16.874], [-2.644, 3.41, 17.021], [-2.975, 0.627, 16.985], [-15.447, 2.586, 16.808], [-10.559, 2.58, 16.868], [-17.915, 1.09, 17.199], [-5.33, 2.081, 17.028], [-3.921, 5.008, 19.399], [-8.93, 5.068, 19.07], [-13.901, 5.073, 19.176], [-18.922, 4.984, 19.367], [-6.434, 0.8, 19.352], [-11.405, 0.837, 19.308], [-16.342, 0.791, 19.546], [-1.334, 0.749, 19.48], [-3.857, 2.198, 19.58], [-8.903, 2.262, 19.357], [-13.89, 2.259, 19.422], [-18.89, 2.173, 19.707], [-6.404, 3.638, 19.292], [-11.414, 3.663, 19.442], [-16.41, 3.618, 19.435], [-1.332, 3.556, 19.576], [-7.377, 2.191, 22.142], [-12.324, 2.141, 22.296], [-17.334, 2.078, 22.39], [-2.354, 2.104, 22.215], [-4.856, 0.742, 22.017], [-9.875, 0.76, 21.854], [-14.848, 0.684, 22.025], [-19.883, 0.648, 22.105], [-4.884, 3.572, 22.046], [-9.83, 3.596, 22.007], [-14.803, 3.504, 21.993], [-19.855, 3.491, 22.171], [-7.37, 5.036, 21.808], [-12.365, 5.014, 21.86], [-17.369, 4.953, 21.965], [-2.328, 4.965, 22.037]]}, "structure_relaxed_in_r2scan": {"lattice_angstrom": [[0.0, 5.667, 0.0], [-20.073, 0.0, 0.0], [-10.03, 2.443, 41.585]], "species": ["Au", "Au", "In", "Au", "In", "Au", "In", "Au", "Au", "In", "Au", "Au", "Au", "Au", "Au", "Au", "Au", "In", "Au", "Au", "Au", "Au", "Au", "In", "Au", "Al", "In", "In", "Al", "Al", "Al", "Al", "Al", "As", "As", "As", "As", "As", "As", "As", "As", "As", "As", "Ga", "Ga", "Ga", "Ga", "Ga", "Al", "Al", "Al", "Al", "Al", "As", "As", "As", "As", "As", "Ga", "As", "Ga", "As", "Ga", "As", "Ga", "As", "Ga", "As", "Al", "Al", "Al", "Al", "Al", "As", "As", "As", "As", "As", "Ga", "As", "Ga", "As", "Ga", "As", "Ga", "As", "Ga", "As", "Al", "Al", "Al", "Al", "Al", "As", "As", "As", "As", "As", "Ga", "As", "Ga", "As", "Ga", "As", "Ga", "As", "Ga", "As", "Al", "Al", "Al", "Al", "Al", "As", "As", "As", "As", "As", "Ga", "As", "Ga", "As", "Ga", "As", "Ga", "As", "Ga", "As", "As", "As", "As", "As", "As", "Al", "Al", "Al", "Al", "Al", "Ga", "Ga", "Ga", "Ga", "Ga", "As", "As", "As", "As", "As", "As", "As", "As", "As", "Al", "Al", "Al", "As", "Al", "Al", "Au", "Au", "In", "In", "Au", "In", "Au", "Au", "Au", "In", "Au", "In", "Au", "Au", "Au", "Au", "Au", "Au", "Au", "Au", "Au", "Au", "Au", "In", "In", "Au", "In", "In", "In", "In", "In", "Au", "Au", "Au", "Au", "Au", "Au", "Au", "Au", "Au", "Au", "Au", "Au", "In", "In", "In", "In", "Au", "Au", "Au", "Au", "Au", "Au", "Au", "Au", "Au", "Au", "Au", "Au"], "cartesian_positions_angstrom": [[-6.157, 1.324, -17.084], [-1.328, 1.338, -16.996], [-13.817, 2.266, -17.084], [-11.464, 0.661, -16.865], [-18.879, 2.676, -17.121], [-11.306, 3.474, -16.83], [-3.803, 2.789, -16.894], [-16.418, 3.947, -16.886], [-16.315, 1.072, -16.856], [-8.535, 2.862, -16.72], [-18.825, 5.516, -16.648], [-1.25, 4.187, -16.551], [-3.732, 5.523, -16.473], [-8.663, 5.682, -16.627], [-13.785, 4.951, -16.094], [-6.305, 4.338, -15.608], [-15.204, 2.891, -14.57], [-11.243, 4.784, -14.412], [-10.281, 1.879, -14.443], [-17.83, 1.637, -14.402], [-5.802, 1.91, -14.33], [-0.319, 2.634, -14.339], [-2.789, 1.457, -14.258], [-0.204, 5.584, -14.207], [-13.041, 1.306, -13.982], [-4.613, 5.385, -14.012], [-15.605, 5.734, -14.099], [-8.02, 0.371, -13.897], [-18.09, 2.796, -12.207], [-2.062, 2.73, -12.189], [-14.006, 2.776, -12.131], [-10.065, 2.74, -12.102], [-6.049, 2.779, -12.037], [-4.042, 4.192, -11.974], [-16.059, 4.203, -11.947], [-8.065, 4.189, -11.966], [-0.045, 4.203, -11.912], [-12.033, 4.2, -11.914], [-18.07, 1.451, -10.107], [-2.036, 1.438, -10.078], [-14.059, 1.429, -10.061], [-10.015, 1.392, -10.043], [-6.052, 1.375, -10.028], [-4.021, 5.664, -10.014], [-12.043, 5.697, -9.996], [-16.066, 5.692, -9.99], [-0.016, 5.735, -9.971], [-8.046, 5.601, -9.978], [-18.071, 2.834, -8.053], [-2.018, 2.837, -8.044], [-14.057, 2.836, -8.041], [-6.023, 2.817, -8.036], [-10.045, 2.823, -8.041], [-4.023, 4.24, -8.02], [-12.049, 4.242, -8.019], [-0.006, 4.245, -8.024], [-16.067, 4.245, -8.015], [-8.032, 4.212, -7.984], [-16.059, 0.0, -6.022], [-18.066, 1.422, -6.022], [-12.044, 0.0, -6.022], [-14.051, 1.422, -6.022], [-8.029, 0.0, -6.022], [-10.037, 1.422, -6.022], [-4.015, 0.0, -6.022], [-6.022, 1.422, -6.022], [0.0, 0.0, -6.022], [-2.007, 1.422, -6.022], [-18.066, 2.833, -4.015], [-14.051, 2.833, -4.015], [-10.037, 2.833, -4.015], [-6.022, 2.833, -4.015], [-2.007, 2.833, -4.015], [-16.059, 4.245, -4.015], [-12.044, 4.245, -4.015], [-8.029, 4.245, -4.015], [-4.015, 4.245, -4.015], [0.0, 4.245, -4.015], [-16.059, 0.0, -2.007], [-18.066, 1.422, -2.007], [-12.044, 0.0, -2.007], [-14.051, 1.422, -2.007], [-8.029, 0.0, -2.007], [-10.037, 1.422, -2.007], [-4.015, 0.0, -2.007], [-6.022, 1.422, -2.007], [0.0, 0.0, -2.007], [-2.007, 1.422, -2.007], [-18.066, 2.833, 0.0], [-14.051, 2.833, 0.0], [-10.037, 2.833, 0.0], [-6.022, 2.833, 0.0], [-2.007, 2.833, 0.0], [-16.059, 4.245, 0.0], [-12.044, 4.245, 0.0], [-8.029, 4.245, 0.0], [-4.015, 4.245, 0.0], [0.0, 4.245, 0.0], [-16.059, 0.0, 2.007], [-18.066, 1.422, 2.007], [-12.044, 0.0, 2.007], [-14.051, 1.422, 2.007], [-8.029, 0.0, 2.007], [-10.037, 1.422, 2.007], [-4.015, 0.0, 2.007], [-6.022, 1.422, 2.007], [0.0, 0.0, 2.007], [-2.007, 1.422, 2.007], [-18.066, 2.833, 4.015], [-14.051, 2.833, 4.015], [-10.037, 2.833, 4.015], [-6.022, 2.833, 4.015], [-2.007, 2.833, 4.015], [-16.059, 4.245, 4.015], [-12.044, 4.245, 4.015], [-8.029, 4.245, 4.015], [-4.015, 4.245, 4.015], [0.0, 4.245, 4.015], [-16.059, 0.0, 6.022], [-18.066, 1.422, 6.022], [-12.044, 0.0, 6.022], [-14.051, 1.422, 6.022], [-8.029, 0.0, 6.022], [-10.037, 1.422, 6.022], [-4.015, 0.0, 6.022], [-6.022, 1.422, 6.022], [0.0, 0.0, 6.022], [-2.007, 1.422, 6.022], [-4.016, 4.239, 7.992], [-20.079, 4.25, 8.01], [-16.054, 4.24, 8.012], [-8.057, 4.253, 8.026], [-12.045, 4.246, 8.039], [-2.001, 2.844, 8.024], [-6.047, 2.863, 8.014], [-18.07, 2.842, 8.036], [-14.042, 2.83, 8.042], [-10.054, 2.814, 8.06], [-4.019, 5.738, 9.919], [-16.058, 5.703, 9.982], [-0.017, 5.658, 10.018], [-8.035, 5.684, 10.028], [-12.063, 5.617, 10.085], [-6.036, 1.451, 10.006], [-18.093, 1.4, 10.024], [-2.005, 1.462, 10.047], [-14.041, 1.43, 10.062], [-10.064, 1.412, 10.097], [-16.08, 4.227, 11.905], [-4.053, 4.387, 11.923], [-7.999, 4.171, 11.973], [-20.049, 4.255, 12.009], [-2.044, 2.89, 12.068], [-18.057, 2.772, 12.046], [-5.908, 2.778, 12.079], [-12.086, 4.175, 12.111], [-14.136, 2.754, 12.15], [-10.033, 2.771, 12.171], [-4.772, 0.724, 13.421], [-19.961, 0.248, 13.938], [-12.162, 0.357, 14.042], [-17.199, 5.089, 14.161], [-14.689, 1.441, 14.15], [-7.364, 5.457, 14.193], [-9.68, 1.555, 14.279], [-2.298, 1.984, 14.358], [-17.751, 2.103, 14.428], [-2.477, 4.796, 14.486], [-6.544, 2.47, 14.547], [-0.136, 2.322, 16.145], [-5.162, 4.655, 15.958], [-15.446, 5.433, 16.408], [-10.508, 5.349, 16.367], [-12.996, 4.016, 16.38], [-8.007, 3.952, 16.478], [-17.891, 3.952, 16.706], [-12.962, 1.152, 16.671], [-8.066, 1.121, 16.72], [-0.328, 5.168, 16.809], [-2.736, 3.335, 16.997], [-2.969, 0.522, 16.955], [-15.428, 2.609, 16.734], [-10.591, 2.61, 16.874], [-17.916, 1.108, 17.212], [-5.3, 1.979, 16.999], [-3.954, 5.002, 19.422], [-8.962, 5.07, 19.133], [-13.935, 5.066, 19.294], [-18.968, 4.95, 19.394], [-6.451, 0.79, 19.297], [-11.445, 0.828, 19.362], [-16.381, 0.756, 19.577], [-1.388, 0.73, 19.421], [-3.945, 2.197, 19.677], [-8.968, 2.242, 19.386], [-13.943, 2.246, 19.319], [-18.967, 2.116, 19.759], [-6.44, 3.625, 19.23], [-11.435, 3.66, 19.478], [-16.461, 3.587, 19.417], [-1.366, 3.532, 19.527], [-7.274, 2.165, 22.162], [-12.276, 2.147, 22.249], [-17.265, 2.084, 22.258], [-2.214, 2.065, 22.146], [-4.767, 0.72, 22.162], [-9.802, 0.761, 22.029], [-14.781, 0.688, 22.182], [-19.783, 0.615, 22.249], [-4.828, 3.552, 22.132], [-9.753, 3.586, 22.054], [-14.744, 3.508, 22.013], [-19.785, 3.473, 22.353], [-7.309, 5.032, 21.782], [-12.296, 5.007, 21.998], [-17.282, 4.936, 22.052], [-2.24, 4.929, 22.007]]}}, {"contact_face": "(100)", "contact_strains_percent": [3.8, -6.0], "area_angstrom2": 91.0, "formula": "Al28As52Au56Ga24In21", "electron_barrier_eV": 1.19, "hole_barrier_eV": 0.55, "interface_energy_J_per_m2": 0.51, "rough_electron_barriers_at_the_semiconductors_upper_and_lower_faces_from_the_field_in_its_middle_eV": [1.24, 1.13], "k_mesh": [6, 2, 1], "largest_force_eV_per_angstrom": 0.052, "relaxation_settled": true, "thickest_mixed_layer_angstrom": 0.0, "contact_atoms": 77, "contact_atoms_over_3.6_angstrom_from_the_semiconductors": 60, "structure_from_the_learned_potential": {"lattice_angstrom": [[0.0, 5.667, 0.0], [-16.059, 0.0, 0.0], [5.521, -0.908, 43.111]], "species": ["In", "In", "Au", "Au", "In", "Au", "Au", "Au", "Au", "Au", "Au", "Au", "Au", "Au", "Au", "Au", "Au", "In", "In", "Au", "In", "Al", "Al", "Al", "Al", "As", "As", "As", "As", "As", "As", "As", "As", "Ga", "Ga", "Ga", "Ga", "Al", "Al", "Al", "Al", "As", "As", "As", "As", "Ga", "As", "Ga", "As", "Ga", "As", "Ga", "As", "Al", "Al", "Al", "Al", "As", "As", "As", "As", "Ga", "As", "Ga", "As", "Ga", "As", "Ga", "As", "Al", "Al", "Al", "Al", "As", "As", "As", "As", "Ga", "As", "Ga", "As", "Ga", "As", "Ga", "As", "Al", "Al", "Al", "Al", "As", "As", "As", "As", "Ga", "As", "Ga", "As", "Ga", "As", "Ga", "As", "As", "As", "As", "As", "Al", "Al", "Al", "Al", "Ga", "Ga", "Ga", "Ga", "As", "As", "As", "As", "As", "As", "As", "Al", "As", "Al", "Al", "Al", "Au", "In", "In", "In", "Au", "Au", "Au", "Au", "Au", "Au", "Au", "Au", "Au", "Au", "Au", "In", "In", "Au", "Au", "In", "In", "In", "In", "Au", "Au", "Au", "Au", "Au", "Au", "Au", "Au", "Au", "In", "In", "In", "Au", "Au", "Au", "Au", "Au", "Au", "Au", "Au", "Au", "In", "In", "In", "Au", "Au", "Au", "Au", "Au", "Au", "Au", "Au", "Au"], "cartesian_positions_angstrom": [[-1.738, 1.864, -16.884], [-7.248, 2.954, -16.595], [-15.017, 1.156, -16.822], [-4.518, 1.231, -16.795], [-12.416, 3.169, -16.699], [-9.697, 1.622, -16.685], [-4.624, 4.055, -16.521], [-9.734, 4.46, -16.456], [-15.15, 4.01, -16.566], [-12.269, 6.059, -16.595], [-7.12, 5.725, -16.472], [-1.838, 4.681, -16.01], [-5.982, 1.724, -14.33], [-11.687, 4.53, -14.355], [-0.376, 2.422, -14.345], [-13.646, 1.694, -14.298], [-3.17, 2.463, -14.424], [-3.848, 5.502, -14.232], [-15.75, 5.46, -14.275], [-10.859, 1.605, -14.038], [-8.413, 0.445, -14.002], [-6.057, 2.823, -12.142], [-1.963, 2.808, -12.173], [-14.006, 2.742, -12.087], [-10.098, 2.808, -12.023], [-8.079, 4.235, -12.096], [-12.072, 4.22, -11.917], [-15.994, 4.221, -11.949], [-4.019, 4.217, -11.942], [-6.051, 1.427, -10.09], [-1.991, 1.426, -10.113], [-9.991, 1.402, -10.018], [-14.054, 1.416, -10.027], [-8.026, 5.608, -10.044], [-12.026, 5.72, -9.986], [-4.021, 5.718, -10.0], [-16.047, 5.684, -9.967], [-6.026, 2.818, -8.049], [-2.016, 2.822, -8.06], [-10.024, 2.829, -8.027], [-14.047, 2.84, -8.029], [-12.035, 4.239, -8.022], [-4.019, 4.242, -8.033], [-8.019, 4.231, -8.017], [-0.01, 4.226, -8.008], [-12.044, 0.0, -6.022], [-14.051, 1.422, -6.022], [-8.029, 0.0, -6.022], [-10.037, 1.422, -6.022], [-4.015, 0.0, -6.022], [-6.022, 1.422, -6.022], [0.0, 0.0, -6.022], [-2.007, 1.422, -6.022], [-14.051, 2.833, -4.015], [-10.037, 2.833, -4.015], [-6.022, 2.833, -4.015], [-2.007, 2.833, -4.015], [-12.044, 4.245, -4.015], [-8.029, 4.245, -4.015], [-4.015, 4.245, -4.015], [0.0, 4.245, -4.015], [-12.044, 0.0, -2.007], [-14.051, 1.422, -2.007], [-8.029, 0.0, -2.007], [-10.037, 1.422, -2.007], [-4.015, 0.0, -2.007], [-6.022, 1.422, -2.007], [0.0, 0.0, -2.007], [-2.007, 1.422, -2.007], [-14.051, 2.833, 0.0], [-10.037, 2.833, 0.0], [-6.022, 2.833, 0.0], [-2.007, 2.833, 0.0], [-12.044, 4.245, 0.0], [-8.029, 4.245, 0.0], [-4.015, 4.245, 0.0], [0.0, 4.245, 0.0], [-12.044, 0.0, 2.007], [-14.051, 1.422, 2.007], [-8.029, 0.0, 2.007], [-10.037, 1.422, 2.007], [-4.015, 0.0, 2.007], [-6.022, 1.422, 2.007], [0.0, 0.0, 2.007], [-2.007, 1.422, 2.007], [-14.051, 2.833, 4.015], [-10.037, 2.833, 4.015], [-6.022, 2.833, 4.015], [-2.007, 2.833, 4.015], [-12.044, 4.245, 4.015], [-8.029, 4.245, 4.015], [-4.015, 4.245, 4.015], [0.0, 4.245, 4.015], [-12.044, 0.0, 6.022], [-14.051, 1.422, 6.022], [-8.029, 0.0, 6.022], [-10.037, 1.422, 6.022], [-4.015, 0.0, 6.022], [-6.022, 1.422, 6.022], [0.0, 0.0, 6.022], [-2.007, 1.422, 6.022], [0.005, 4.237, 8.02], [-12.06, 4.249, 8.03], [-4.013, 4.237, 8.017], [-8.034, 4.215, 7.999], [-14.061, 2.824, 8.05], [-2.002, 2.832, 8.035], [-10.055, 2.824, 8.051], [-6.014, 2.819, 8.048], [0.004, 5.634, 10.039], [-12.1, 5.705, 10.01], [-3.986, 5.677, 10.005], [-8.017, 5.644, 9.973], [-1.975, 1.419, 10.041], [-14.099, 1.479, 10.115], [-10.041, 1.394, 10.066], [-6.019, 1.399, 10.068], [-12.078, 4.205, 11.961], [-3.982, 4.122, 11.924], [-0.042, 4.446, 12.191], [-14.16, 2.885, 12.201], [-8.0, 4.179, 11.935], [-1.858, 2.755, 12.119], [-10.043, 2.827, 12.066], [-5.998, 2.732, 12.148], [-0.966, 0.758, 13.621], [-11.952, 0.201, 13.975], [-8.132, 5.885, 13.912], [-3.674, 5.356, 14.219], [-14.282, 1.637, 14.312], [-5.877, 1.664, 14.374], [-10.049, 2.095, 14.421], [-3.014, 2.419, 14.442], [-1.399, 4.385, 15.652], [-9.882, 4.523, 15.766], [-15.117, 3.111, 16.624], [-12.53, 5.681, 16.658], [-7.105, 5.573, 16.492], [-4.873, 3.663, 16.232], [-15.29, 0.213, 16.529], [-12.317, 2.922, 16.205], [-7.638, 2.774, 16.471], [-4.371, 0.811, 16.706], [-10.026, 1.313, 17.148], [-1.588, 1.669, 16.707], [-3.199, 4.906, 18.818], [-8.64, 5.128, 18.934], [-14.004, 4.458, 19.045], [-6.012, 0.79, 19.058], [-11.408, 0.166, 19.326], [-0.539, 0.436, 19.15], [-5.853, 3.621, 18.939], [-11.334, 3.025, 19.154], [-0.635, 3.279, 19.078], [-3.314, 2.125, 18.984], [-8.494, 2.412, 19.255], [-13.904, 1.634, 18.815], [-6.852, 2.138, 21.594], [-12.29, 1.662, 21.649], [-1.578, 1.911, 21.507], [-4.172, 0.613, 21.416], [-9.441, 0.653, 21.462], [-14.875, 0.308, 21.511], [-4.191, 3.476, 21.445], [-9.638, 3.498, 21.667], [-14.972, 3.136, 21.525], [-6.809, 4.947, 21.427], [-12.34, 4.432, 21.64], [-1.523, 4.747, 21.524], [-3.276, 4.851, 24.001], [-8.412, 4.778, 23.944], [-14.0, 4.525, 24.077], [-5.964, 0.695, 23.949], [-11.086, 0.139, 23.82], [-0.735, 0.504, 23.977], [-5.848, 3.516, 23.982], [-11.543, 3.026, 24.252], [-0.658, 3.336, 24.023], [-3.331, 2.028, 23.945], [-8.764, 2.034, 24.034], [-14.147, 1.71, 23.99]]}, "structure_relaxed_in_r2scan": {"lattice_angstrom": [[0.0, 5.667, 0.0], [-16.059, 0.0, 0.0], [5.556, -0.993, 43.218]], "species": ["In", "In", "Au", "Au", "In", "Au", "Au", "Au", "Au", "Au", "Au", "Au", "Au", "Au", "Au", "Au", "Au", "In", "In", "Au", "In", "Al", "Al", "Al", "Al", "As", "As", "As", "As", "As", "As", "As", "As", "Ga", "Ga", "Ga", "Ga", "Al", "Al", "Al", "Al", "As", "As", "As", "As", "Ga", "As", "Ga", "As", "Ga", "As", "Ga", "As", "Al", "Al", "Al", "Al", "As", "As", "As", "As", "Ga", "As", "Ga", "As", "Ga", "As", "Ga", "As", "Al", "Al", "Al", "Al", "As", "As", "As", "As", "Ga", "As", "Ga", "As", "Ga", "As", "Ga", "As", "Al", "Al", "Al", "Al", "As", "As", "As", "As", "Ga", "As", "Ga", "As", "Ga", "As", "Ga", "As", "As", "As", "As", "As", "Al", "Al", "Al", "Al", "Ga", "Ga", "Ga", "Ga", "As", "As", "As", "As", "As", "As", "As", "Al", "As", "Al", "Al", "Al", "Au", "In", "In", "In", "Au", "Au", "Au", "Au", "Au", "Au", "Au", "Au", "Au", "Au", "Au", "In", "In", "Au", "Au", "In", "In", "In", "In", "Au", "Au", "Au", "Au", "Au", "Au", "Au", "Au", "Au", "In", "In", "In", "Au", "Au", "Au", "Au", "Au", "Au", "Au", "Au", "Au", "In", "In", "In", "Au", "Au", "Au", "Au", "Au", "Au", "Au", "Au", "Au"], "cartesian_positions_angstrom": [[-1.77, 1.742, -16.966], [-7.263, 2.977, -16.504], [-14.997, 1.162, -16.879], [-4.608, 1.3, -16.772], [-12.431, 3.222, -16.659], [-9.671, 1.61, -16.664], [-4.69, 4.14, -16.578], [-9.794, 4.452, -16.505], [-15.155, 4.02, -16.608], [-12.254, 6.119, -16.542], [-7.23, 5.736, -16.34], [-1.871, 4.559, -16.155], [-5.931, 1.667, -14.253], [-11.64, 4.568, -14.302], [-0.372, 2.338, -14.408], [-13.684, 1.668, -14.305], [-3.136, 2.318, -14.444], [-3.826, 5.368, -14.254], [-15.778, 5.37, -14.298], [-10.918, 1.645, -14.016], [-8.434, 0.61, -13.824], [-6.066, 2.821, -12.095], [-1.978, 2.785, -12.189], [-13.984, 2.728, -12.089], [-10.06, 2.806, -12.002], [-8.074, 4.26, -12.066], [-12.049, 4.193, -11.891], [-15.998, 4.179, -11.941], [-4.013, 4.197, -11.912], [-6.052, 1.432, -10.05], [-1.986, 1.429, -10.111], [-9.99, 1.408, -9.995], [-14.051, 1.407, -10.026], [-8.025, 5.616, -10.019], [-12.017, 5.718, -9.997], [-4.018, 5.728, -10.002], [-16.049, 5.675, -9.981], [-6.019, 2.833, -8.033], [-2.01, 2.828, -8.059], [-10.029, 2.84, -8.017], [-14.043, 2.841, -8.031], [-12.037, 4.248, -8.025], [-4.012, 4.253, -8.033], [-8.019, 4.235, -8.006], [-0.004, 4.232, -8.011], [-12.044, 0.0, -6.022], [-14.051, 1.422, -6.022], [-8.029, 0.0, -6.022], [-10.037, 1.422, -6.022], [-4.015, 0.0, -6.022], [-6.022, 1.422, -6.022], [0.0, 0.0, -6.022], [-2.007, 1.422, -6.022], [-14.051, 2.833, -4.015], [-10.037, 2.833, -4.015], [-6.022, 2.833, -4.015], [-2.007, 2.833, -4.015], [-12.044, 4.245, -4.015], [-8.029, 4.245, -4.015], [-4.015, 4.245, -4.015], [0.0, 4.245, -4.015], [-12.044, 0.0, -2.007], [-14.051, 1.422, -2.007], [-8.029, 0.0, -2.007], [-10.037, 1.422, -2.007], [-4.015, 0.0, -2.007], [-6.022, 1.422, -2.007], [0.0, 0.0, -2.007], [-2.007, 1.422, -2.007], [-14.051, 2.833, 0.0], [-10.037, 2.833, 0.0], [-6.022, 2.833, 0.0], [-2.007, 2.833, 0.0], [-12.044, 4.245, 0.0], [-8.029, 4.245, 0.0], [-4.015, 4.245, 0.0], [0.0, 4.245, 0.0], [-12.044, 0.0, 2.007], [-14.051, 1.422, 2.007], [-8.029, 0.0, 2.007], [-10.037, 1.422, 2.007], [-4.015, 0.0, 2.007], [-6.022, 1.422, 2.007], [0.0, 0.0, 2.007], [-2.007, 1.422, 2.007], [-14.051, 2.833, 4.015], [-10.037, 2.833, 4.015], [-6.022, 2.833, 4.015], [-2.007, 2.833, 4.015], [-12.044, 4.245, 4.015], [-8.029, 4.245, 4.015], [-4.015, 4.245, 4.015], [0.0, 4.245, 4.015], [-12.044, 0.0, 6.022], [-14.051, 1.422, 6.022], [-8.029, 0.0, 6.022], [-10.037, 1.422, 6.022], [-4.015, 0.0, 6.022], [-6.022, 1.422, 6.022], [0.0, 0.0, 6.022], [-2.007, 1.422, 6.022], [0.004, 4.254, 8.02], [-12.061, 4.257, 8.022], [-4.012, 4.246, 8.005], [-8.039, 4.228, 7.994], [-14.064, 2.834, 8.046], [-2.001, 2.845, 8.025], [-10.056, 2.835, 8.045], [-6.017, 2.836, 8.032], [-0.002, 5.657, 10.033], [-12.093, 5.715, 9.998], [-3.991, 5.696, 9.98], [-8.031, 5.666, 9.96], [-1.988, 1.439, 10.031], [-14.096, 1.49, 10.108], [-10.047, 1.421, 10.068], [-6.025, 1.41, 10.035], [-12.072, 4.206, 11.935], [-3.996, 4.159, 11.89], [-0.06, 4.432, 12.142], [-14.161, 2.891, 12.201], [-8.005, 4.198, 11.914], [-1.894, 2.777, 12.114], [-10.032, 2.835, 12.106], [-6.009, 2.757, 12.099], [-0.933, 0.746, 13.546], [-11.974, 0.258, 13.882], [-8.053, 5.949, 13.846], [-3.648, 5.336, 14.198], [-14.268, 1.685, 14.334], [-5.819, 1.72, 14.324], [-10.014, 2.088, 14.477], [-2.945, 2.403, 14.484], [-1.35, 4.431, 15.668], [-9.808, 4.579, 15.721], [-15.121, 3.1, 16.614], [-12.454, 5.681, 16.558], [-7.13, 5.558, 16.484], [-4.759, 3.672, 16.24], [-15.209, 0.186, 16.573], [-12.276, 2.92, 16.249], [-7.578, 2.762, 16.494], [-4.412, 0.833, 16.655], [-9.99, 1.327, 17.206], [-1.482, 1.63, 16.698], [-3.263, 4.783, 18.789], [-8.693, 5.16, 19.023], [-14.012, 4.473, 19.107], [-6.005, 0.637, 19.041], [-11.45, 0.16, 19.344], [-0.55, 0.468, 19.212], [-5.83, 3.444, 18.889], [-11.33, 3.028, 19.187], [-0.623, 3.312, 19.12], [-3.164, 1.968, 18.927], [-8.491, 2.445, 19.309], [-13.822, 1.656, 18.726], [-6.747, 1.973, 21.592], [-12.268, 1.706, 21.69], [-1.549, 1.914, 21.619], [-4.133, 0.545, 21.343], [-9.382, 0.648, 21.54], [-14.889, 0.344, 21.552], [-4.139, 3.406, 21.362], [-9.724, 3.488, 21.752], [-14.971, 3.154, 21.537], [-6.802, 4.772, 21.384], [-12.392, 4.515, 21.721], [-1.507, 4.75, 21.569], [-3.367, 4.775, 23.982], [-8.358, 4.819, 23.941], [-14.156, 4.52, 24.051], [-5.892, 0.585, 24.012], [-11.033, 0.194, 23.872], [-0.872, 0.46, 24.162], [-5.894, 3.387, 24.003], [-11.62, 3.066, 24.305], [-0.767, 3.287, 24.132], [-3.364, 1.971, 24.033], [-8.727, 2.075, 24.106], [-14.25, 1.696, 24.097]]}}, {"contact_face": "(001)", "contact_strains_percent": [6.1, -6.0], "area_angstrom2": 113.8, "formula": "Al35As70Au62Ga35In24", "electron_barrier_eV": 1.04, "hole_barrier_eV": 0.7, "interface_energy_J_per_m2": 0.54, "k_mesh": [6, 2, 1], "largest_force_eV_per_angstrom": 0.041, "relaxation_settled": true, "thickest_mixed_layer_angstrom": 0.0, "contact_atoms": 86, "contact_atoms_over_3.6_angstrom_from_the_semiconductors": 63, "structure_from_the_learned_potential": {"lattice_angstrom": [[0.0, 5.667, 0.0], [-20.073, 0.0, 0.0], [6.146, -2.379, 43.148]], "species": ["Au", "Au", "Au", "Au", "Au", "Au", "Au", "Au", "In", "In", "Au", "In", "Au", "Au", "In", "In", "Au", "In", "Au", "Au", "In", "In", "Au", "Au", "Au", "Au", "As", "As", "As", "As", "As", "Ga", "Ga", "Ga", "Ga", "Ga", "Al", "Al", "As", "Al", "Al", "Al", "As", "As", "As", "As", "As", "As", "As", "As", "As", "Ga", "Ga", "Ga", "Ga", "Ga", "Al", "Al", "Al", "Al", "Al", "As", "As", "As", "As", "As", "Ga", "As", "Ga", "As", "Ga", "As", "Ga", "As", "Ga", "As", "Al", "Al", "Al", "Al", "Al", "As", "As", "As", "As", "As", "Ga", "As", "Ga", "As", "Ga", "As", "Ga", "As", "Ga", "As", "Al", "Al", "Al", "Al", "Al", "As", "As", "As", "As", "As", "Ga", "As", "Ga", "As", "Ga", "As", "Ga", "As", "Ga", "As", "Al", "Al", "Al", "Al", "Al", "As", "As", "As", "As", "As", "Ga", "As", "Ga", "As", "Ga", "As", "Ga", "As", "Ga", "As", "As", "As", "As", "As", "As", "Al", "Al", "Al", "Al", "Al", "Ga", "Ga", "Ga", "Ga", "Ga", "As", "As", "As", "As", "As", "As", "As", "As", "As", "Al", "Al", "As", "Al", "Al", "Al", "Au", "In", "Au", "Au", "Au", "Au", "Au", "Au", "In", "In", "Au", "In", "In", "In", "Au", "Au", "Au", "Au", "In", "In", "Au", "Au", "Au", "Au", "Au", "Au", "Au", "Au", "Au", "Au", "Au", "Au", "Au", "Au", "Au", "Au", "Au", "Au", "Au", "Au", "In", "In", "In", "In", "In", "In", "In", "In", "Au", "Au", "Au", "Au", "Au", "Au", "Au", "Au", "Au", "Au", "Au", "Au"], "cartesian_positions_angstrom": [[-10.245, 3.349, -19.071], [-10.209, 0.478, -19.033], [-5.285, 3.289, -19.019], [-5.381, 0.457, -19.005], [-15.412, 3.336, -19.081], [-0.474, 3.24, -18.871], [-15.472, 0.534, -18.991], [-0.419, 0.452, -18.819], [-7.825, 1.967, -18.29], [-18.03, 1.808, -18.442], [-12.969, 4.837, -18.314], [-12.632, 1.949, -18.243], [-2.861, 4.8, -18.106], [-17.976, 4.696, -18.201], [-2.84, 1.882, -17.827], [-10.412, 4.876, -16.561], [-14.862, 2.009, -16.576], [-5.372, 4.863, -16.502], [-10.079, 2.048, -16.513], [-5.724, 2.028, -16.476], [-15.572, 4.776, -16.507], [-0.299, 4.498, -16.4], [-17.849, 3.057, -16.009], [-7.897, 3.902, -15.936], [-12.776, 3.731, -15.682], [-3.099, 3.545, -15.528], [-2.099, 1.596, -14.138], [-13.945, 1.58, -14.154], [-10.046, 1.298, -14.11], [-5.936, 1.291, -14.075], [-18.052, 1.511, -14.101], [-0.056, 5.84, -14.105], [-7.987, 5.575, -14.035], [-3.856, 5.54, -13.981], [-12.126, 5.566, -14.033], [-16.011, 5.797, -14.044], [-10.054, 2.788, -12.097], [-5.982, 2.785, -12.076], [-0.034, 4.322, -12.117], [-18.088, 2.909, -12.082], [-2.0, 2.825, -12.02], [-14.059, 2.872, -12.048], [-8.018, 4.15, -12.053], [-16.055, 4.294, -12.088], [-12.039, 4.231, -11.989], [-3.998, 4.212, -11.946], [-10.024, 1.402, -10.065], [-6.025, 1.396, -10.05], [-18.07, 1.465, -10.073], [-14.054, 1.425, -10.057], [-1.99, 1.419, -10.018], [-20.061, 5.677, -10.052], [-8.024, 5.625, -10.049], [-16.07, 5.689, -10.05], [-4.008, 5.672, -9.985], [-12.038, 5.671, -10.004], [-6.026, 2.82, -8.04], [-10.033, 2.82, -8.044], [-14.061, 2.834, -8.038], [-18.065, 2.833, -8.035], [-1.994, 2.837, -8.024], [-20.063, 4.25, -8.039], [-16.064, 4.254, -8.042], [-8.031, 4.233, -8.028], [-12.044, 4.233, -8.019], [-4.014, 4.228, -8.007], [-16.059, 0.0, -6.022], [-18.066, 1.422, -6.022], [-12.044, 0.0, -6.022], [-14.051, 1.422, -6.022], [-8.029, 0.0, -6.022], [-10.037, 1.422, -6.022], [-4.015, 0.0, -6.022], [-6.022, 1.422, -6.022], [0.0, 0.0, -6.022], [-2.007, 1.422, -6.022], [-18.066, 2.833, -4.015], [-14.051, 2.833, -4.015], [-10.037, 2.833, -4.015], [-6.022, 2.833, -4.015], [-2.007, 2.833, -4.015], [-16.059, 4.245, -4.015], [-12.044, 4.245, -4.015], [-8.029, 4.245, -4.015], [-4.015, 4.245, -4.015], [0.0, 4.245, -4.015], [-16.059, 0.0, -2.007], [-18.066, 1.422, -2.007], [-12.044, 0.0, -2.007], [-14.051, 1.422, -2.007], [-8.029, 0.0, -2.007], [-10.037, 1.422, -2.007], [-4.015, 0.0, -2.007], [-6.022, 1.422, -2.007], [0.0, 0.0, -2.007], [-2.007, 1.422, -2.007], [-18.066, 2.833, 0.0], [-14.051, 2.833, 0.0], [-10.037, 2.833, 0.0], [-6.022, 2.833, 0.0], [-2.007, 2.833, 0.0], [-16.059, 4.245, 0.0], [-12.044, 4.245, 0.0], [-8.029, 4.245, 0.0], [-4.015, 4.245, 0.0], [0.0, 4.245, 0.0], [-16.059, 0.0, 2.007], [-18.066, 1.422, 2.007], [-12.044, 0.0, 2.007], [-14.051, 1.422, 2.007], [-8.029, 0.0, 2.007], [-10.037, 1.422, 2.007], [-4.015, 0.0, 2.007], [-6.022, 1.422, 2.007], [0.0, 0.0, 2.007], [-2.007, 1.422, 2.007], [-18.066, 2.833, 4.015], [-14.051, 2.833, 4.015], [-10.037, 2.833, 4.015], [-6.022, 2.833, 4.015], [-2.007, 2.833, 4.015], [-16.059, 4.245, 4.015], [-12.044, 4.245, 4.015], [-8.029, 4.245, 4.015], [-4.015, 4.245, 4.015], [0.0, 4.245, 4.015], [-16.059, 0.0, 6.022], [-18.066, 1.422, 6.022], [-12.044, 0.0, 6.022], [-14.051, 1.422, 6.022], [-8.029, 0.0, 6.022], [-10.037, 1.422, 6.022], [-4.015, 0.0, 6.022], [-6.022, 1.422, 6.022], [0.0, 0.0, 6.022], [-2.007, 1.422, 6.022], [-0.008, 4.224, 8.008], [-4.02, 4.253, 8.015], [-16.058, 4.23, 8.032], [-12.052, 4.23, 8.033], [-8.028, 4.237, 8.03], [-18.061, 2.832, 8.029], [-2.014, 2.829, 8.045], [-10.044, 2.837, 8.025], [-14.056, 2.81, 8.048], [-6.028, 2.831, 8.045], [-4.028, 5.72, 9.98], [-20.065, 5.661, 9.986], [-16.09, 5.643, 10.045], [-8.022, 5.681, 10.018], [-12.03, 5.661, 10.034], [-18.078, 1.414, 10.032], [-14.063, 1.369, 10.058], [-10.029, 1.417, 10.027], [-1.984, 1.443, 10.09], [-6.048, 1.471, 10.104], [-4.02, 4.214, 11.89], [-16.108, 4.132, 12.015], [-12.042, 4.127, 12.005], [-19.963, 4.368, 12.075], [-14.079, 2.744, 12.087], [-1.936, 2.878, 12.126], [-8.148, 4.392, 12.147], [-6.111, 2.926, 12.147], [-18.142, 2.646, 12.164], [-9.986, 2.68, 12.138], [-19.218, 0.687, 13.668], [-4.167, 0.351, 13.783], [-9.041, 0.769, 13.624], [-14.182, 1.265, 14.042], [-1.911, 1.929, 14.426], [-6.342, 1.866, 14.371], [-11.372, 2.2, 14.316], [-16.96, 2.17, 14.433], [-16.512, 5.084, 14.494], [-11.894, 5.156, 14.461], [-6.933, 4.652, 14.562], [-1.352, 4.75, 14.669], [-19.321, 2.23, 16.097], [-8.984, 2.41, 15.952], [-14.197, 5.142, 16.248], [-4.182, 5.095, 16.416], [-19.084, 5.015, 16.29], [-9.238, 5.192, 16.268], [-4.153, 2.31, 16.363], [-14.138, 2.368, 16.577], [-16.699, 0.812, 17.184], [-1.638, 0.807, 17.147], [-6.724, 0.82, 17.024], [-11.657, 0.867, 17.078], [-16.673, 3.614, 16.996], [-1.645, 3.606, 17.229], [-6.636, 3.649, 17.148], [-11.597, 3.664, 16.868], [-19.2, 3.708, 18.892], [-4.156, 3.722, 19.007], [-9.204, 3.752, 18.822], [-14.267, 3.777, 19.058], [-19.219, 0.882, 18.862], [-4.161, 0.888, 18.997], [-9.199, 0.932, 18.848], [-14.249, 0.895, 19.055], [-16.761, 2.336, 19.71], [-1.623, 2.304, 19.813], [-6.7, 2.285, 19.672], [-11.706, 2.356, 19.563], [-16.763, 5.146, 19.784], [-1.625, 5.138, 19.754], [-6.719, 5.136, 19.701], [-11.726, 5.146, 19.609], [-19.218, 2.31, 21.544], [-4.173, 2.329, 21.573], [-9.206, 2.315, 21.462], [-14.251, 2.321, 21.627], [-19.219, 5.137, 21.532], [-4.163, 5.147, 21.55], [-9.222, 5.128, 21.505], [-14.264, 5.155, 21.695], [-16.764, 0.88, 22.406], [-1.627, 0.934, 22.366], [-6.713, 0.936, 22.289], [-11.719, 0.862, 22.186], [-16.753, 3.713, 22.419], [-1.635, 3.725, 22.433], [-6.722, 3.773, 22.289], [-11.726, 3.656, 22.219]]}, "structure_relaxed_in_r2scan": {"lattice_angstrom": [[0.0, 5.667, 0.0], [-20.073, 0.0, 0.0], [5.778, -2.422, 43.334]], "species": ["Au", "Au", "Au", "Au", "Au", "Au", "Au", "Au", "In", "In", "Au", "In", "Au", "Au", "In", "In", "Au", "In", "Au", "Au", "In", "In", "Au", "Au", "Au", "Au", "As", "As", "As", "As", "As", "Ga", "Ga", "Ga", "Ga", "Ga", "Al", "Al", "As", "Al", "Al", "Al", "As", "As", "As", "As", "As", "As", "As", "As", "As", "Ga", "Ga", "Ga", "Ga", "Ga", "Al", "Al", "Al", "Al", "Al", "As", "As", "As", "As", "As", "Ga", "As", "Ga", "As", "Ga", "As", "Ga", "As", "Ga", "As", "Al", "Al", "Al", "Al", "Al", "As", "As", "As", "As", "As", "Ga", "As", "Ga", "As", "Ga", "As", "Ga", "As", "Ga", "As", "Al", "Al", "Al", "Al", "Al", "As", "As", "As", "As", "As", "Ga", "As", "Ga", "As", "Ga", "As", "Ga", "As", "Ga", "As", "Al", "Al", "Al", "Al", "Al", "As", "As", "As", "As", "As", "Ga", "As", "Ga", "As", "Ga", "As", "Ga", "As", "Ga", "As", "As", "As", "As", "As", "As", "Al", "Al", "Al", "Al", "Al", "Ga", "Ga", "Ga", "Ga", "Ga", "As", "As", "As", "As", "As", "As", "As", "As", "As", "Al", "Al", "As", "Al", "Al", "Al", "Au", "In", "Au", "Au", "Au", "Au", "Au", "Au", "In", "In", "Au", "In", "In", "In", "Au", "Au", "Au", "Au", "In", "In", "Au", "Au", "Au", "Au", "Au", "Au", "Au", "Au", "Au", "Au", "Au", "Au", "Au", "Au", "Au", "Au", "Au", "Au", "Au", "Au", "In", "In", "In", "In", "In", "In", "In", "In", "Au", "Au", "Au", "Au", "Au", "Au", "Au", "Au", "Au", "Au", "Au", "Au"], "cartesian_positions_angstrom": [[-10.159, 3.361, -19.113], [-10.119, 0.499, -19.107], [-5.226, 3.326, -18.93], [-5.25, 0.479, -18.91], [-15.461, 3.342, -18.839], [-0.426, 3.234, -18.849], [-15.482, 0.515, -18.748], [-0.391, 0.446, -18.78], [-7.777, 1.975, -18.368], [-18.001, 1.787, -18.502], [-12.915, 4.836, -18.543], [-12.636, 1.971, -18.425], [-2.79, 4.736, -18.141], [-18.056, 4.657, -18.146], [-2.822, 1.872, -17.956], [-10.277, 4.919, -16.625], [-14.633, 2.029, -16.466], [-5.319, 4.83, -16.448], [-10.055, 2.059, -16.56], [-5.816, 1.981, -16.421], [-15.65, 4.711, -16.374], [-0.353, 4.506, -16.374], [-17.96, 2.979, -15.965], [-7.862, 3.872, -15.9], [-12.677, 3.912, -15.827], [-3.05, 3.502, -15.503], [-2.123, 1.553, -14.103], [-14.032, 1.498, -14.073], [-10.068, 1.353, -14.127], [-5.969, 1.278, -14.013], [-18.089, 1.458, -14.044], [-0.086, 5.806, -14.059], [-8.034, 5.59, -14.06], [-3.903, 5.523, -13.98], [-12.114, 5.604, -14.056], [-16.05, 5.747, -13.966], [-10.072, 2.818, -12.107], [-6.018, 2.808, -12.066], [-0.057, 4.301, -12.08], [-18.121, 2.881, -12.053], [-2.026, 2.814, -12.011], [-14.065, 2.886, -12.05], [-8.047, 4.184, -12.045], [-16.09, 4.261, -12.025], [-12.052, 4.255, -12.003], [-4.022, 4.209, -11.932], [-10.044, 1.415, -10.077], [-6.047, 1.405, -10.047], [-18.094, 1.447, -10.047], [-14.064, 1.431, -10.06], [-2.012, 1.412, -10.008], [-20.085, 5.671, -10.036], [-8.047, 5.643, -10.048], [-16.081, 5.697, -10.032], [-4.031, 5.679, -9.987], [-12.052, 5.68, -10.015], [-6.042, 2.827, -8.037], [-10.044, 2.823, -8.048], [-14.063, 2.836, -8.038], [-18.074, 2.838, -8.027], [-2.011, 2.84, -8.021], [-20.077, 4.249, -8.031], [-16.069, 4.256, -8.035], [-8.044, 4.243, -8.03], [-12.051, 4.243, -8.025], [-4.029, 4.236, -8.009], [-16.059, 0.0, -6.022], [-18.066, 1.422, -6.022], [-12.044, 0.0, -6.022], [-14.051, 1.422, -6.022], [-8.029, 0.0, -6.022], [-10.037, 1.422, -6.022], [-4.015, 0.0, -6.022], [-6.022, 1.422, -6.022], [0.0, 0.0, -6.022], [-2.007, 1.422, -6.022], [-18.066, 2.833, -4.015], [-14.051, 2.833, -4.015], [-10.037, 2.833, -4.015], [-6.022, 2.833, -4.015], [-2.007, 2.833, -4.015], [-16.059, 4.245, -4.015], [-12.044, 4.245, -4.015], [-8.029, 4.245, -4.015], [-4.015, 4.245, -4.015], [0.0, 4.245, -4.015], [-16.059, 0.0, -2.007], [-18.066, 1.422, -2.007], [-12.044, 0.0, -2.007], [-14.051, 1.422, -2.007], [-8.029, 0.0, -2.007], [-10.037, 1.422, -2.007], [-4.015, 0.0, -2.007], [-6.022, 1.422, -2.007], [0.0, 0.0, -2.007], [-2.007, 1.422, -2.007], [-18.066, 2.833, 0.0], [-14.051, 2.833, 0.0], [-10.037, 2.833, 0.0], [-6.022, 2.833, 0.0], [-2.007, 2.833, 0.0], [-16.059, 4.245, 0.0], [-12.044, 4.245, 0.0], [-8.029, 4.245, 0.0], [-4.015, 4.245, 0.0], [0.0, 4.245, 0.0], [-16.059, 0.0, 2.007], [-18.066, 1.422, 2.007], [-12.044, 0.0, 2.007], [-14.051, 1.422, 2.007], [-8.029, 0.0, 2.007], [-10.037, 1.422, 2.007], [-4.015, 0.0, 2.007], [-6.022, 1.422, 2.007], [0.0, 0.0, 2.007], [-2.007, 1.422, 2.007], [-18.066, 2.833, 4.015], [-14.051, 2.833, 4.015], [-10.037, 2.833, 4.015], [-6.022, 2.833, 4.015], [-2.007, 2.833, 4.015], [-16.059, 4.245, 4.015], [-12.044, 4.245, 4.015], [-8.029, 4.245, 4.015], [-4.015, 4.245, 4.015], [0.0, 4.245, 4.015], [-16.059, 0.0, 6.022], [-18.066, 1.422, 6.022], [-12.044, 0.0, 6.022], [-14.051, 1.422, 6.022], [-8.029, 0.0, 6.022], [-10.037, 1.422, 6.022], [-4.015, 0.0, 6.022], [-6.022, 1.422, 6.022], [0.0, 0.0, 6.022], [-2.007, 1.422, 6.022], [-0.006, 4.218, 7.991], [-4.009, 4.244, 8.004], [-16.054, 4.227, 8.019], [-12.054, 4.23, 8.024], [-8.029, 4.239, 8.021], [-18.06, 2.831, 8.025], [-2.009, 2.817, 8.05], [-10.042, 2.844, 8.015], [-14.056, 2.812, 8.04], [-6.023, 2.837, 8.034], [-4.013, 5.69, 9.978], [-20.059, 5.636, 9.971], [-16.083, 5.635, 10.029], [-8.023, 5.695, 9.995], [-12.032, 5.66, 10.019], [-18.072, 1.388, 9.999], [-14.061, 1.36, 10.028], [-10.042, 1.414, 9.994], [-1.976, 1.424, 10.086], [-6.028, 1.44, 10.055], [-4.034, 4.185, 11.89], [-16.103, 4.068, 11.94], [-12.044, 4.113, 11.96], [-19.946, 4.287, 12.0], [-14.061, 2.705, 12.068], [-1.938, 2.872, 12.123], [-8.138, 4.291, 12.025], [-6.097, 2.847, 12.098], [-18.129, 2.597, 12.126], [-10.015, 2.663, 12.103], [-19.256, 0.555, 13.613], [-4.158, 0.335, 13.778], [-9.06, 0.748, 13.527], [-14.18, 1.374, 14.125], [-1.857, 1.85, 14.402], [-6.383, 1.737, 14.283], [-11.339, 2.089, 14.303], [-17.061, 2.042, 14.386], [-16.269, 5.066, 14.384], [-12.098, 5.092, 14.438], [-7.237, 4.496, 14.447], [-1.426, 4.668, 14.659], [-19.366, 2.124, 16.097], [-8.875, 2.388, 15.899], [-14.213, 5.315, 16.46], [-4.031, 5.123, 16.436], [-19.268, 4.897, 16.426], [-9.007, 5.282, 16.552], [-4.086, 2.323, 16.412], [-14.009, 2.504, 16.712], [-16.901, 0.75, 17.022], [-1.601, 0.908, 17.284], [-6.551, 0.913, 17.002], [-11.513, 0.81, 16.949], [-16.707, 3.59, 16.717], [-1.632, 3.692, 17.386], [-6.557, 3.752, 16.982], [-11.316, 3.645, 16.713], [-19.303, 3.758, 19.153], [-4.201, 3.754, 19.053], [-9.261, 3.757, 19.104], [-14.296, 3.843, 19.201], [-19.281, 0.924, 19.055], [-4.2, 0.907, 19.073], [-9.277, 0.939, 19.152], [-14.315, 0.974, 19.169], [-16.82, 2.424, 19.373], [-1.637, 2.322, 19.968], [-6.763, 2.342, 19.526], [-11.765, 2.422, 19.38], [-16.817, 5.2, 19.671], [-1.679, 5.161, 19.902], [-6.786, 5.164, 19.633], [-11.771, 5.219, 19.588], [-19.187, 2.333, 21.814], [-4.176, 2.344, 21.645], [-9.205, 2.316, 21.732], [-14.193, 2.314, 21.81], [-19.167, 5.158, 21.894], [-4.21, 5.165, 21.654], [-9.195, 5.138, 22.014], [-14.219, 5.147, 21.936], [-16.714, 0.905, 22.271], [-1.713, 0.918, 22.497], [-6.713, 0.926, 22.253], [-11.699, 0.873, 22.239], [-16.699, 3.725, 22.328], [-1.722, 3.71, 22.579], [-6.715, 3.758, 22.275], [-11.69, 3.688, 22.21]]}}, {"contact_face": "(010)", "contact_strains_percent": [-0.6, -6.2], "area_angstrom2": 113.8, "formula": "Al36As70Au78Ga35In30", "electron_barrier_eV": 1.15, "hole_barrier_eV": 0.59, "interface_energy_J_per_m2": 0.46, "rough_electron_barriers_at_the_semiconductors_upper_and_lower_faces_from_the_field_in_its_middle_eV": [1.09, 1.21], "k_mesh": [4, 2, 1], "largest_force_eV_per_angstrom": 0.05, "relaxation_settled": true, "thickest_mixed_layer_angstrom": 0.3, "contact_atoms": 108, "contact_atoms_over_3.6_angstrom_from_the_semiconductors": 85, "structure_from_the_learned_potential": {"lattice_angstrom": [[4.015, 5.667, 0.0], [-12.044, 11.333, 0.0], [7.007, -1.888, 47.28]], "species": ["In", "Au", "Au", "In", "In", "Au", "Au", "In", "In", "Au", "Au", "Au", "Au", "Au", "Au", "Au", "Au", "Au", "Au", "Au", "Au", "Au", "Au", "In", "In", "In", "Al", "In", "Al", "Al", "Al", "Al", "Al", "As", "As", "As", "As", "As", "As", "As", "As", "As", "As", "Ga", "Ga", "Ga", "Ga", "Ga", "Al", "Al", "Al", "Al", "Al", "As", "As", "As", "As", "As", "Ga", "As", "Ga", "As", "Ga", "As", "Ga", "As", "Ga", "As", "Al", "Al", "Al", "Al", "Al", "As", "As", "As", "As", "As", "Ga", "As", "Ga", "As", "Ga", "As", "Ga", "As", "Ga", "As", "Al", "Al", "Al", "Al", "Al", "As", "As", "As", "As", "As", "Ga", "As", "Ga", "As", "Ga", "As", "Ga", "As", "Ga", "As", "Al", "Al", "Al", "Al", "Al", "As", "As", "As", "As", "As", "Ga", "As", "Ga", "As", "Ga", "As", "Ga", "As", "Ga", "As", "As", "As", "As", "As", "As", "Al", "Al", "Al", "Al", "Al", "Ga", "Ga", "Ga", "Ga", "Ga", "As", "As", "As", "As", "As", "As", "As", "As", "As", "Al", "Al", "Al", "As", "Al", "Al", "Ga", "Ga", "Ga", "As", "Ga", "As", "As", "As", "Ga", "As", "Au", "Au", "In", "In", "Au", "Au", "In", "Au", "Au", "In", "In", "In", "Au", "Au", "Au", "Au", "Au", "Au", "Au", "Au", "Au", "In", "In", "In", "In", "In", "Au", "Au", "Au", "Au", "Au", "Au", "Au", "Au", "Au", "Au", "Au", "Au", "Au", "Au", "Au", "In", "In", "In", "In", "In", "Au", "Au", "Au", "Au", "Au", "Au", "Au", "Au", "Au", "Au", "Au", "Au", "Au", "Au", "Au", "In", "In", "In", "In", "In", "Au", "Au", "Au", "Au", "Au", "Au", "Au", "Au", "Au", "Au", "Au", "Au", "Au", "Au", "Au"], "cartesian_positions_angstrom": [[-8.203, 10.843, -18.088], [-4.677, 4.738, -17.843], [0.419, 6.132, -17.224], [-1.198, 2.784, -17.314], [-1.979, 7.692, -17.687], [-5.392, 13.913, -17.267], [-10.307, 12.637, -17.27], [-6.604, 6.98, -17.317], [-8.082, 14.309, -16.384], [3.265, 5.756, -16.468], [-4.901, 11.313, -16.388], [-4.381, 8.514, -16.442], [-2.183, 5.215, -16.268], [-9.805, 10.342, -15.475], [1.165, 3.789, -15.935], [0.124, 8.679, -15.7], [-7.034, 9.661, -15.792], [-2.323, 10.281, -15.504], [-6.267, 13.211, -14.468], [-2.225, 7.558, -14.501], [-9.656, 13.098, -14.382], [-1.851, 1.763, -14.383], [-5.898, 7.533, -14.36], [-0.099, 5.75, -14.34], [-4.041, 5.513, -14.174], [-7.769, 17.194, -13.865], [-7.894, 11.31, -14.034], [-4.073, 11.723, -13.774], [-10.02, 14.157, -12.18], [-2.03, 8.461, -12.187], [-6.005, 14.128, -12.151], [-6.046, 8.469, -12.08], [-1.976, 2.79, -12.137], [0.011, 4.275, -12.096], [-8.015, 9.932, -11.99], [-8.004, 15.524, -11.893], [-4.034, 9.874, -11.921], [-4.004, 4.159, -11.941], [-10.042, 12.787, -10.091], [-2.018, 7.083, -10.116], [2.027, 7.083, -10.079], [-5.999, 12.76, -10.076], [-6.025, 7.062, -10.054], [-0.001, 5.673, -10.06], [-8.028, 11.368, -10.004], [-8.011, 17.007, -9.955], [-4.009, 5.649, -10.0], [-4.02, 11.311, -9.946], [-10.043, 14.165, -8.049], [-2.001, 8.472, -8.064], [-6.013, 14.161, -8.048], [-6.029, 8.489, -8.044], [-2.003, 2.825, -8.051], [-0.002, 4.25, -8.044], [-8.029, 9.915, -8.023], [-8.025, 15.561, -7.993], [-4.015, 4.225, -8.009], [-4.011, 9.877, -7.984], [-8.029, 11.333, -6.022], [-6.022, 12.756, -6.022], [-4.015, 5.667, -6.022], [-2.007, 7.089, -6.022], [-4.015, 11.333, -6.022], [-6.022, 7.089, -6.022], [4.015, 5.667, -6.022], [-10.037, 12.756, -6.022], [0.0, 5.667, -6.022], [2.007, 7.089, -6.022], [-6.022, 14.167, -4.015], [-2.007, 8.5, -4.015], [-6.022, 8.5, -4.015], [2.007, 2.833, -4.015], [-2.007, 2.833, -4.015], [-8.029, 9.911, -4.015], [-4.015, 4.245, -4.015], [-4.015, 9.911, -4.015], [-8.029, 15.578, -4.015], [0.0, 4.245, -4.015], [-8.029, 11.333, -2.007], [-6.022, 12.756, -2.007], [-4.015, 5.667, -2.007], [-2.007, 7.089, -2.007], [-4.015, 11.333, -2.007], [-6.022, 7.089, -2.007], [4.015, 5.667, -2.007], [-10.037, 12.756, -2.007], [0.0, 5.667, -2.007], [2.007, 7.089, -2.007], [-6.022, 14.167, 0.0], [-2.007, 8.5, 0.0], [-6.022, 8.5, 0.0], [2.007, 2.833, 0.0], [-2.007, 2.833, 0.0], [-8.029, 9.911, 0.0], [-4.015, 4.245, 0.0], [-4.015, 9.911, 0.0], [-8.029, 15.578, 0.0], [0.0, 4.245, 0.0], [-8.029, 11.333, 2.007], [-6.022, 12.756, 2.007], [-4.015, 5.667, 2.007], [-2.007, 7.089, 2.007], [-4.015, 11.333, 2.007], [-6.022, 7.089, 2.007], [4.015, 5.667, 2.007], [-10.037, 12.756, 2.007], [0.0, 5.667, 2.007], [2.007, 7.089, 2.007], [-6.022, 14.167, 4.015], [-2.007, 8.5, 4.015], [-6.022, 8.5, 4.015], [2.007, 2.833, 4.015], [-2.007, 2.833, 4.015], [-8.029, 9.911, 4.015], [-4.015, 4.245, 4.015], [-4.015, 9.911, 4.015], [-8.029, 15.578, 4.015], [0.0, 4.245, 4.015], [-8.029, 11.333, 6.022], [-6.022, 12.756, 6.022], [-4.015, 5.667, 6.022], [-2.007, 7.089, 6.022], [-4.015, 11.333, 6.022], [-6.022, 7.089, 6.022], [4.015, 5.667, 6.022], [-10.037, 12.756, 6.022], [0.0, 5.667, 6.022], [2.007, 7.089, 6.022], [-0.01, 4.231, 8.017], [-8.034, 9.894, 8.016], [-8.034, 15.574, 8.024], [-4.017, 4.246, 8.035], [-4.012, 9.919, 8.046], [-2.01, 8.503, 8.027], [-6.03, 14.16, 8.028], [-6.014, 8.5, 8.029], [-2.019, 2.824, 8.042], [-10.041, 14.159, 8.045], [-0.011, 5.656, 10.012], [-8.062, 11.32, 10.009], [-8.045, 17.015, 10.012], [-3.994, 5.662, 10.05], [-4.006, 11.35, 10.06], [-6.04, 12.726, 10.028], [-2.006, 7.107, 10.044], [1.986, 7.081, 10.061], [-10.044, 12.762, 10.077], [-6.003, 7.097, 10.045], [-0.018, 4.199, 11.996], [-8.069, 9.872, 12.004], [-8.043, 15.585, 12.009], [-3.985, 4.231, 12.069], [-6.072, 14.158, 12.004], [-2.011, 8.555, 12.028], [-6.0, 8.557, 12.016], [-4.012, 9.982, 12.12], [-10.04, 14.155, 12.125], [-2.012, 2.754, 12.131], [-8.155, 11.328, 13.953], [-0.147, 5.555, 14.039], [-4.005, 5.691, 14.044], [-2.003, 7.157, 14.025], [-7.872, 16.918, 14.068], [-6.144, 12.756, 14.058], [-6.006, 7.126, 13.992], [2.013, 6.895, 14.162], [-4.013, 11.369, 14.204], [-10.034, 12.878, 14.256], [-1.117, 3.492, 15.17], [-7.144, 14.885, 15.501], [-8.489, 9.828, 16.224], [-1.717, 8.607, 16.238], [-3.543, 4.542, 16.204], [-3.876, 10.49, 16.538], [-5.45, 8.209, 16.323], [-9.784, 13.957, 16.617], [1.363, 7.349, 16.787], [-6.028, 12.438, 16.833], [0.386, 4.738, 16.998], [-8.511, 16.612, 17.11], [-7.687, 7.654, 17.902], [-1.393, 11.46, 17.84], [-8.466, 11.849, 18.146], [-0.125, 2.116, 18.17], [-3.484, 8.229, 18.321], [-6.206, 10.056, 18.442], [-1.024, 6.804, 18.306], [-2.165, 4.088, 18.54], [-7.242, 14.457, 18.408], [-3.572, 10.828, 19.601], [1.504, 7.228, 19.764], [-3.34, 6.07, 20.053], [-8.79, 9.508, 19.872], [-9.746, 14.008, 19.655], [-10.892, 11.349, 19.599], [-0.751, 9.289, 19.752], [-5.626, 7.85, 20.118], [0.258, 4.557, 19.967], [-5.839, 12.408, 19.997], [-0.89, 6.777, 21.426], [-1.76, 11.154, 21.763], [-6.683, 10.19, 21.564], [-7.35, 14.419, 21.298], [0.092, 2.034, 21.562], [-3.103, 8.642, 21.419], [-3.83, 13.153, 21.806], [-8.963, 11.989, 21.685], [2.744, 5.162, 21.134], [-2.16, 3.877, 21.555], [-0.576, 9.027, 23.141], [-5.441, 8.055, 23.208], [-6.468, 12.53, 23.227], [-11.402, 11.102, 23.175], [0.24, 4.601, 23.015], [-3.272, 6.204, 23.074], [-4.3, 10.631, 23.192], [-9.218, 9.48, 23.274], [-9.566, 14.352, 23.204], [1.566, 7.11, 23.115], [-2.914, 8.586, 24.749], [-3.878, 13.063, 24.774], [-8.926, 11.972, 24.727], [2.542, 5.208, 25.085], [-2.123, 4.035, 24.554], [-0.724, 6.588, 24.837], [-1.747, 11.205, 24.742], [-6.705, 10.155, 24.811], [-7.382, 14.475, 25.18], [0.083, 2.06, 24.647], [-3.195, 6.194, 26.272], [-3.787, 10.586, 26.734], [-8.85, 9.462, 26.529], [-9.766, 14.001, 26.593], [1.797, 7.554, 26.494], [-0.524, 9.138, 26.244], [-5.403, 8.029, 26.175], [-5.997, 12.325, 26.519], [-11.02, 11.391, 26.655], [0.054, 4.27, 26.449], [-0.701, 6.583, 27.768], [-1.375, 11.554, 28.084], [-6.443, 9.886, 28.052], [-7.153, 14.524, 28.142], [-0.41, 2.456, 28.592], [-4.054, 8.376, 28.65], [-3.916, 13.122, 28.394], [-8.449, 11.91, 28.057], [2.479, 5.326, 28.033], [-2.678, 4.208, 28.236]]}, "structure_relaxed_in_r2scan": {"lattice_angstrom": [[4.015, 5.667, 0.0], [-12.044, 11.333, 0.0], [7.049, -1.949, 47.176]], "species": ["In", "Au", "Au", "In", "In", "Au", "Au", "In", "In", "Au", "Au", "Au", "Au", "Au", "Au", "Au", "Au", "Au", "Au", "Au", "Au", "Au", "Au", "In", "In", "In", "Al", "In", "Al", "Al", "Al", "Al", "Al", "As", "As", "As", "As", "As", "As", "As", "As", "As", "As", "Ga", "Ga", "Ga", "Ga", "Ga", "Al", "Al", "Al", "Al", "Al", "As", "As", "As", "As", "As", "Ga", "As", "Ga", "As", "Ga", "As", "Ga", "As", "Ga", "As", "Al", "Al", "Al", "Al", "Al", "As", "As", "As", "As", "As", "Ga", "As", "Ga", "As", "Ga", "As", "Ga", "As", "Ga", "As", "Al", "Al", "Al", "Al", "Al", "As", "As", "As", "As", "As", "Ga", "As", "Ga", "As", "Ga", "As", "Ga", "As", "Ga", "As", "Al", "Al", "Al", "Al", "Al", "As", "As", "As", "As", "As", "Ga", "As", "Ga", "As", "Ga", "As", "Ga", "As", "Ga", "As", "As", "As", "As", "As", "As", "Al", "Al", "Al", "Al", "Al", "Ga", "Ga", "Ga", "Ga", "Ga", "As", "As", "As", "As", "As", "As", "As", "As", "As", "Al", "Al", "Al", "As", "Al", "Al", "Ga", "Ga", "Ga", "As", "Ga", "As", "As", "As", "Ga", "As", "Au", "Au", "In", "In", "Au", "Au", "In", "Au", "Au", "In", "In", "In", "Au", "Au", "Au", "Au", "Au", "Au", "Au", "Au", "Au", "In", "In", "In", "In", "In", "Au", "Au", "Au", "Au", "Au", "Au", "Au", "Au", "Au", "Au", "Au", "Au", "Au", "Au", "Au", "In", "In", "In", "In", "In", "Au", "Au", "Au", "Au", "Au", "Au", "Au", "Au", "Au", "Au", "Au", "Au", "Au", "Au", "Au", "In", "In", "In", "In", "In", "Au", "Au", "Au", "Au", "Au", "Au", "Au", "Au", "Au", "Au", "Au", "Au", "Au", "Au", "Au"], "cartesian_positions_angstrom": [[-8.262, 10.872, -17.994], [-4.706, 4.806, -17.803], [0.383, 6.112, -17.218], [-1.139, 2.804, -17.29], [-1.963, 7.689, -17.661], [-5.342, 13.9, -17.226], [-10.368, 12.672, -17.273], [-6.666, 7.009, -17.322], [-8.062, 14.313, -16.375], [3.296, 5.764, -16.449], [-4.863, 11.255, -16.366], [-4.373, 8.44, -16.491], [-2.188, 5.178, -16.255], [-9.83, 10.309, -15.448], [1.24, 3.834, -15.922], [0.078, 8.662, -15.727], [-7.03, 9.65, -15.778], [-2.339, 10.26, -15.48], [-6.269, 13.166, -14.453], [-2.283, 7.574, -14.487], [-9.632, 13.095, -14.393], [-1.884, 1.765, -14.382], [-5.874, 7.531, -14.367], [-0.134, 5.799, -14.336], [-4.023, 5.472, -14.191], [-7.756, 17.226, -13.841], [-7.916, 11.278, -14.02], [-4.051, 11.743, -13.744], [-10.033, 14.156, -12.197], [-2.037, 8.46, -12.181], [-6.001, 14.117, -12.138], [-6.063, 8.474, -12.09], [-1.97, 2.8, -12.136], [0.009, 4.289, -12.109], [-8.032, 9.93, -11.981], [-8.01, 15.511, -11.9], [-4.042, 9.87, -11.922], [-4.015, 4.152, -11.937], [-10.042, 12.797, -10.086], [-2.018, 7.084, -10.104], [2.031, 7.08, -10.078], [-6.006, 12.752, -10.063], [-6.027, 7.062, -10.051], [-0.001, 5.678, -10.067], [-8.039, 11.369, -10.005], [-8.0, 17.006, -9.967], [-4.008, 5.651, -10.006], [-4.019, 11.307, -9.951], [-10.042, 14.169, -8.047], [-2.001, 8.476, -8.06], [-6.014, 14.164, -8.044], [-6.028, 8.49, -8.045], [-2.0, 2.827, -8.054], [0.002, 4.258, -8.046], [-8.028, 9.92, -8.023], [-8.024, 15.569, -7.996], [-4.012, 4.233, -8.012], [-4.01, 9.883, -7.983], [-8.029, 11.333, -6.022], [-6.022, 12.756, -6.022], [-4.015, 5.667, -6.022], [-2.007, 7.089, -6.022], [-4.015, 11.333, -6.022], [-6.022, 7.089, -6.022], [4.015, 5.667, -6.022], [-10.037, 12.756, -6.022], [0.0, 5.667, -6.022], [2.007, 7.089, -6.022], [-6.022, 14.167, -4.015], [-2.007, 8.5, -4.015], [-6.022, 8.5, -4.015], [2.007, 2.833, -4.015], [-2.007, 2.833, -4.015], [-8.029, 9.911, -4.015], [-4.015, 4.245, -4.015], [-4.015, 9.911, -4.015], [-8.029, 15.578, -4.015], [0.0, 4.245, -4.015], [-8.029, 11.333, -2.007], [-6.022, 12.756, -2.007], [-4.015, 5.667, -2.007], [-2.007, 7.089, -2.007], [-4.015, 11.333, -2.007], [-6.022, 7.089, -2.007], [4.015, 5.667, -2.007], [-10.037, 12.756, -2.007], [0.0, 5.667, -2.007], [2.007, 7.089, -2.007], [-6.022, 14.167, 0.0], [-2.007, 8.5, 0.0], [-6.022, 8.5, 0.0], [2.007, 2.833, 0.0], [-2.007, 2.833, 0.0], [-8.029, 9.911, 0.0], [-4.015, 4.245, 0.0], [-4.015, 9.911, 0.0], [-8.029, 15.578, 0.0], [0.0, 4.245, 0.0], [-8.029, 11.333, 2.007], [-6.022, 12.756, 2.007], [-4.015, 5.667, 2.007], [-2.007, 7.089, 2.007], [-4.015, 11.333, 2.007], [-6.022, 7.089, 2.007], [4.015, 5.667, 2.007], [-10.037, 12.756, 2.007], [0.0, 5.667, 2.007], [2.007, 7.089, 2.007], [-6.022, 14.167, 4.015], [-2.007, 8.5, 4.015], [-6.022, 8.5, 4.015], [2.007, 2.833, 4.015], [-2.007, 2.833, 4.015], [-8.029, 9.911, 4.015], [-4.015, 4.245, 4.015], [-4.015, 9.911, 4.015], [-8.029, 15.578, 4.015], [0.0, 4.245, 4.015], [-8.029, 11.333, 6.022], [-6.022, 12.756, 6.022], [-4.015, 5.667, 6.022], [-2.007, 7.089, 6.022], [-4.015, 11.333, 6.022], [-6.022, 7.089, 6.022], [4.015, 5.667, 6.022], [-10.037, 12.756, 6.022], [0.0, 5.667, 6.022], [2.007, 7.089, 6.022], [-0.009, 4.236, 8.012], [-8.033, 9.903, 8.023], [-8.033, 15.582, 8.025], [-4.019, 4.255, 8.042], [-4.012, 9.927, 8.05], [-2.013, 8.502, 8.034], [-6.03, 14.162, 8.028], [-6.014, 8.498, 8.036], [-2.022, 2.828, 8.04], [-10.04, 14.159, 8.051], [-0.014, 5.654, 10.007], [-8.058, 11.321, 10.023], [-8.043, 17.018, 10.015], [-3.996, 5.662, 10.065], [-4.005, 11.352, 10.07], [-6.039, 12.729, 10.024], [-2.005, 7.106, 10.054], [1.985, 7.08, 10.056], [-10.042, 12.766, 10.087], [-6.001, 7.1, 10.059], [-0.025, 4.194, 11.972], [-8.068, 9.877, 12.016], [-8.043, 15.595, 12.003], [-3.979, 4.219, 12.077], [-6.073, 14.161, 12.002], [-2.017, 8.545, 12.055], [-5.996, 8.557, 12.041], [-4.011, 9.991, 12.124], [-10.039, 14.165, 12.14], [-2.002, 2.735, 12.138], [-8.156, 11.324, 13.993], [-0.132, 5.525, 14.048], [-4.017, 5.673, 14.071], [-1.999, 7.132, 14.054], [-7.881, 16.904, 14.087], [-6.153, 12.767, 14.044], [-6.012, 7.119, 14.018], [2.013, 6.874, 14.164], [-4.034, 11.367, 14.229], [-10.047, 12.877, 14.266], [-1.127, 3.475, 15.194], [-7.146, 14.882, 15.521], [-8.482, 9.795, 16.285], [-1.727, 8.618, 16.25], [-3.546, 4.522, 16.236], [-3.906, 10.482, 16.556], [-5.45, 8.19, 16.358], [-9.786, 14.004, 16.607], [1.42, 7.35, 16.856], [-6.03, 12.413, 16.831], [0.367, 4.757, 17.008], [-8.539, 16.635, 17.147], [-7.685, 7.591, 17.919], [-1.41, 11.406, 17.878], [-8.48, 11.882, 18.135], [-0.087, 2.154, 18.247], [-3.464, 8.22, 18.34], [-6.249, 10.047, 18.46], [-1.016, 6.823, 18.303], [-2.144, 4.113, 18.582], [-7.201, 14.462, 18.403], [-3.587, 10.819, 19.601], [1.491, 7.264, 19.813], [-3.38, 6.066, 20.075], [-8.771, 9.519, 19.833], [-9.72, 14.033, 19.694], [-10.875, 11.351, 19.57], [-0.721, 9.252, 19.856], [-5.588, 7.91, 20.162], [0.26, 4.58, 19.987], [-5.859, 12.366, 19.99], [-0.908, 6.764, 21.455], [-1.786, 11.204, 21.786], [-6.727, 10.214, 21.606], [-7.279, 14.426, 21.278], [0.105, 2.035, 21.612], [-3.094, 8.659, 21.394], [-3.847, 13.182, 21.76], [-9.0, 12.034, 21.658], [2.777, 5.176, 21.018], [-2.147, 3.9, 21.584], [-0.594, 9.039, 23.132], [-5.427, 8.065, 23.215], [-6.466, 12.575, 23.241], [-11.446, 11.045, 23.148], [0.281, 4.609, 23.005], [-3.271, 6.213, 23.09], [-4.319, 10.663, 23.153], [-9.197, 9.532, 23.222], [-9.533, 14.396, 23.18], [1.552, 7.124, 23.131], [-2.958, 8.597, 24.77], [-3.906, 13.049, 24.724], [-8.931, 12.004, 24.665], [2.526, 5.198, 25.086], [-2.104, 4.02, 24.523], [-0.727, 6.592, 24.81], [-1.755, 11.204, 24.726], [-6.726, 10.155, 24.722], [-7.342, 14.484, 25.183], [0.105, 2.031, 24.605], [-3.192, 6.2, 26.25], [-3.803, 10.587, 26.714], [-8.831, 9.479, 26.476], [-9.78, 13.976, 26.537], [1.792, 7.571, 26.435], [-0.54, 9.158, 26.203], [-5.485, 8.017, 26.142], [-6.004, 12.29, 26.478], [-10.998, 11.374, 26.604], [0.051, 4.268, 26.404], [-0.697, 6.617, 27.68], [-1.324, 11.522, 28.052], [-6.453, 9.916, 28.009], [-7.108, 14.508, 28.086], [-0.368, 2.424, 28.501], [-4.022, 8.355, 28.527], [-3.861, 13.119, 28.275], [-8.452, 11.925, 28.026], [2.482, 5.323, 27.956], [-2.716, 4.138, 28.213]]}}], "notes_on_the_results": {"notes": ["the search could add or remove atoms at the chemical potentials given, as if from a reservoir, and the interface energy includes what that gained; had the two crystals been their only source, with pure elements left over or the alloy's proportions shifted, the same cells would give 0.57 J/m², or less if those elements reacted in turn"]}, "run_times": ["structure search with the learned potential PET-MAD, 4 runs (181 to 249 atoms): 646 to 1,107 s each on 16 vCPUs (AMD EPYC, Intel Xeon).", "r²SCAN relaxation in our DFT code, 3 runs (217 to 249 atoms): 552 to 1,149 s each on 60 vCPUs (AMD EPYC, Intel Xeon).", "r²SCAN single point in our DFT code (217 atoms): 1,129 s on 60 vCPUs (AMD EPYC).", "r²SCAN relaxation in our DFT code (181 atoms): 680 s on 16 vCPUs (AMD EPYC).", "r²SCAN single point in our DFT code, 3 runs (181 to 249 atoms): 242 to 406 s each on 60 vCPUs (AMD EPYC, Intel Xeon)."]}